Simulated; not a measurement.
{"film": "amorphous In–Ga oxide (In:Ga = 3:1)", "defect": "one added H", "method": "Plane-wave PAW DFT in VASP 6.6.1, with the potentials In_d, Ga_d_GW, Zn, O and H, at 450 eV, in a periodic amorphous cell of about 72 metal atoms, made self-consistent at the one k-point (¼, ¼, ¼). Each run begins with a rough one in PBEsol, which in a charged cell gives a BRMIX warning, as it starts from neutral atoms. Every run is a single point at a structure that r²SCAN relaxed in our DFT code, in a cell that a learned potential had quenched. A defect's structure is a minimum from a search about one site. It needn't be the lowest there, nor its charge the stable one. The cell has one defect for about 100 O, and a uniform background cancels any charge. Its O are matched to the perfect film's by the least movement, which also names any vacant site, and a distance from the defect is from the nearest of that site and its H. r²SCAN and LAK are meta-GGAs, and HSE06 is a screened hybrid. A shift is a core electron's binding energy, as XPS sees it, less its element's mean in the perfect cell. An initial-state shift has no hole, and is that of the depth of r²SCAN's 1s level, for the metals too. A shift with the hole comes from the cost in total energy of taking an electron from one atom's O 1s, In 3d, Ga 2p or Zn 2p shell and out of the cell, while the valence electrons relax, without spin, and the atoms and the other core electrons are held. That cost less the 1s level's depth is set against its mean over eight O, or two atoms of that metal, drawn at random from the perfect cell, and the difference is added to the initial-state shift. A defect's cell is aligned with the perfect one on the levels of the half of the atoms that lie furthest from the defect. The atoms described are any hydroxyl's O, the nearest metal to any H on metal and, where electrons are trapped, the nearby metal or pair of metals whose spheres gain most s electrons in r²SCAN. Beside an H, those must also match the metals that hold the electrons in our DFT code. If that leaves no O or no metal, the most changed one is added, which is that within 4 Å whose 1s level the defect moves most, up or down. In, Ga and Zn count as bonded to O within 2.65, 2.35 and 2.5 Å, and to H within 2.45, 2.2 and 2.25, and H to O within 1.3.", "film's_making": "The film is modelled by 8 cubic, periodic and stoichiometric cells of 180 atoms, with no surface and no hydrogen of their own. A learned potential cooled each from a melt, at 10 K/ps from 1,900 to 700 K, at no pressure. r²SCAN relaxed the cells to zero pressure, though a cube keeps a shear stress of about 1 GPa, and aged them: it put a vacancy (neutral, and +2) or a proton at each O, or a hydride beside each metal atom, relaxed, undid that and relaxed again, and kept any form that was over 0.04 eV lower with no O–O or metal–metal bond. A wider search can still find lower ones. A sputtered or ALD film isn't made so, and its structure may differ.", "known_errors": "An initial-state shift can have the wrong sign beside a defect: in our first 450 or so defects, r²SCAN's hole added 0.4 to 1.0 eV at a hydroxyl, and took 0.3 to 1.0 eV from a metal with trapped electrons, 0.2 ± 0.1 from a hydride's metal and 0.1 ± 0.2 from an O beside a vacancy. Beside a charged defect that was alone, with no free carriers, the shifts would be roughly 0.2 eV higher for each positive charge and lower for each negative one, which can be 100% of them, and that isn't added. The few drawn atoms leave the zero of the shifts with a hole unsure by about 0.04 eV, or 8% of a shift of 0.5 eV. In five defects' cells, a cutoff of 600 eV or four k-points moved r²SCAN's shifts by at most 0.01 eV, or 2% of their mean size. Between gases, such shifts were within about 5% of those of PySCF with all electrons, though each metal had only two or three gases. No larger cell was tried, and no second code has repeated a film.", "lab_check": "Against hydroxyls' measured O 1s shifts in eight crystalline hydroxides and oxyhydroxides, r²SCAN's were 14% (0.16 eV) off on average, mostly too small, which passes our bar of 25%. LAK's and HSE06's were 12% off. In amorphous InGaZnO₄, ZnGa₂O₄ and ZnAl₂O₄, seven separations of O 1s from a metal's line, less the same in that metal's own oxide, were 92% (0.23 eV) off in r²SCAN, which misses that bar, though the sources themselves scatter by 0.1 to 0.3 eV. The shifts of metal–metal bonds in GaSe and InSe had the right sign and were 33% too small, but are too few for a test. No shift at a vacancy or a hydride was checked.", "series": "XPS shifts: added H atoms in amorphous In–Ga oxide (In:Ga = 3:1)", "cell": {"name": "cell 7, site 162", "atoms_with_no_defect": "In54 Ga18 O108", "side_Å": 13.26, "film's_density_g/cm³": 6.51}, "charge": "−1", "hydrogen_is": "H on metal", "atoms_within_4_Å_of_the_defect_or_described_below,_by_their_numbers_in_this_cell,_xyz_in_Å": "H 180: 0.00 0.00 0.00; In 48: 0.47 -1.77 0.22; In 26: -1.47 0.52 1.71; O 165: -0.73 -0.01 -2.20; O 139: 0.34 -0.39 2.30; Ga 64: -0.65 1.73 -1.49; O 141: 2.20 -0.98 -0.65; O 162: -2.33 -0.99 0.22; O 77: -1.85 1.82 -0.07; Ga 57: 2.30 0.81 -0.90; O 89: 1.11 2.17 -1.28; Ga 58: -1.98 -1.41 -1.64; O 152: 2.35 1.73 0.99; O 108: -0.70 -2.77 -1.36; O 123: -0.34 -3.00 1.71; In 45: 2.20 0.48 2.75; O 106: -0.99 2.47 2.39; In 24: -3.77 0.84 -0.35; In 25: -2.39 -2.72 1.47; O 175: 2.52 0.77 -2.99", "about_this_form": ["In r²SCAN this form's highest filled level lies over the conduction edge or within 0.3 eV of it, so in a larger cell the band may take its electrons.", "This form came from a search for H on metal, which usually isn't the lowest at this charge: in r²SCAN a hydroxyl beside a metal–metal bond is often lower."], "atoms": [{"line": "O 1s of atom 139", "is": "the most changed O within 4 Å", "neighbours_(and_how_many_O_each_metal_has)": "In at 2.11 Å (6 O), In at 2.11 Å (6 O), In at 2.18 Å (6 O), In at 2.50 Å (5 O)", "from_the_defect_Å": 2.36, "in_the_perfect_film": "In at 2.13 Å (6 O), In at 2.15 Å (6 O), In at 2.24 Å (6 O), In at 2.42 Å (6 O)", "moved_from_there_Å": 0.37, "initial-state_shift_in_r²SCAN_eV": -0.76, "of_which_the_change_from_the_perfect_film_eV": -0.44, "shift_with_the_hole_eV": {"r²SCAN": -1.0, "LAK": -1.06, "HSE06": -1.04}}, {"line": "In 3d of atom 48", "is": "the nearest metal to an H on metal", "neighbours": "O at 2.10, 2.10, 2.21, 2.27 and 2.50 Å; H at 1.84 Å; nearest metal Ga at 3.10 Å", "from_the_defect_Å": 1.84, "in_the_perfect_film": "O at 2.08, 2.10, 2.18, 2.24, 2.24 and 2.45 Å; nearest metal Ga at 3.03 Å", "moved_from_there_Å": 0.15, "initial-state_shift_in_r²SCAN_eV": -0.38, "of_which_the_change_from_the_perfect_film_eV": -0.17, "shift_with_the_hole_eV": {"r²SCAN": -0.61, "LAK": -0.61, "HSE06": -0.68}}], "other_atoms_within_4_Å": {"columns": "the atom (and its neighbours), its distance from the defect in Å, its initial-state shift in r²SCAN, and the change in that from the perfect film, in eV", "rows": ["In 26 (6 O and 1 H, was 6 O) 2.32 0.03 0.04", "O 165 (InGa2) 2.32 -0.28 -0.13", "Ga 64 (4 O) 2.38 -0.42 -0.01", "O 141 (In2Ga) 2.50 -0.30 -0.30", "O 162 (In3Ga) 2.54 -0.23 -0.21", "O 77 (In3Ga) 2.59 -0.18 -0.08", "Ga 57 (5 O) 2.60 -0.36 -0.01", "O 89 (InGa2) 2.75 -0.27 -0.01", "Ga 58 (6 O) 2.93 0.01 -0.01", "O 152 (In3Ga) 3.08 -0.35 0.04", "O 108 (In2Ga) 3.16 -0.33 -0.02", "O 123 (In3) 3.47 -0.64 -0.08", "In 45 (6 O) 3.56 -0.37 -0.09", "O 106 (In3) 3.57 -0.41 -0.05", "In 24 (6 O, was 5 O) 3.88 0.06 -0.26", "In 25 (6 O) 3.91 -0.22 -0.10", "O 175 (InGa2) 3.98 -0.37 -0.10"]}, "initial-state_shifts_in_r²SCAN_of_the_cell's_108_O": {"mean_change_from_the_perfect_film_of_the_11_within_4_Å_eV": -0.13, "greatest_eV": {"here": 0.95, "at_the_same_sites_in_the_perfect_film": 0.94}, "number_over_+0.8_eV": {"here": 2, "at_the_same_sites_in_the_perfect_film": 2}}, "rough_addition_to_the_shifts_beside_the_defect_if_it_were_alone,_with_no_background_or_free_carriers,_as_a_point_charge_in_the_film's_calculated_static_permittivity_eV": -0.17, "mean_seconds_for_one_hole_on_16_vCPUs,_with_the_last_two_starting_from_r²SCAN's_orbitals": {"the start in PBEsol": 220, "r²SCAN": 354, "LAK": 577, "HSE06": 2034}, "run_times": ["r²SCAN ground state, with core levels and field gradients, in VASP, 2 runs (180 to 181 atoms): 620 to 654 s each on 16 vCPUs (Intel Xeon).", "single points with a core hole in r²SCAN, then LAK, then HSE06, in VASP, 2 runs (181 atoms): 3,112 to 3,259 s each on 16 vCPUs (AMD EPYC).", "LAK ground state, with core levels and field gradients, in VASP (181 atoms): 846 s on 16 vCPUs (AMD EPYC).", "HSE06 ground state, with core levels and field gradients, in VASP (181 atoms): 2,741 s on 16 vCPUs (AMD EPYC)."]}